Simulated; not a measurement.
{"material": "amorphous Si₀.₉Ba₀.₁O₁.₉ on InAlAs₂", "family": "amorphous insulators on silicon, germanium and other cubic channels", "design": {"channel": "InAlAs2", "host": "Si", "guest": "Ba", "share": 0.1, "nitrogen": 0}, "what": "one periodic stack of amorphous Si₀.₉Ba₀.₁O₁.₉ and InAlAs₂(001), with two interfaces", "formula": "Al24Ba5In24As40O113Si48", "method": "A stack is periodic, with two abrupt interfaces on InAlAs₂(001), and has no native oxide, interlayer, hydrogen or fixed charge. Both of the channel's faces end in Al and In. The insulator has just enough extra anions to take the electrons of the faces' cut bonds. The channel is an unstrained, ordered cell of eight atoms, and not a random alloy. The insulator was melted and quenched between the faces by the learned potential PET-MAD, with every mass set to 25 u, under restraints that keep the channel whole, its back bonds free of anions, the anions apart and the film unpolarised. Then r²SCAN relaxed it for up to about eight steps at one k-point, with the channel's inner planes held, and lined up the two sides by the potentials at their atoms. The insulator's edges are medians over 6 cells of the glass alone, which PET-MAD quenched and r²SCAN relaxed. They are from PBE0 with 1/ε∞ of exact exchange, in one snapshot of PET-MAD's zero-point and 300 K vibrations. The channel's edges are HSE06's at r²SCAN's lattice, with the valence edge raised as spin–orbit coupling raises r²SCAN's. The code is our DFT code, but for the channel's lattice and spin–orbit shift and the glass's ε∞, which are VASP's.", "check_against_measurements": {"summary": "This method failed its check, against internal photoemission from one group on 12 channels and photoemission from seven groups on silicon. Between channels, a change in the insulator's conduction edge over the channel's valence edge was 0.68 eV off (root mean square), where 0.5 was allowed and predicting no change gives 0.70. A change of insulator was 0.69 eV off for electrons, against 0.64, and 0.87 for holes, against 0.92. Without silica, both were about twice as far off as predicting no change. Against internal photoemission, the conduction edges of insulators other than silica lay 0.5 eV too low on silicon, on average, and 0.5 eV too high on germanium. Barriers for holes were 0.7 eV too high on average, and Al₂O₃'s and HfO₂'s on silicon 0.9 to 2.3 eV too high. Nine of the alloy channels weren't compared, SiGe among them. The channel's gap, which the barrier for electrons subtracts, is unchecked, as are the density, the permittivity and the bonds.", "properties": {}}, "caveats": ["The potential feels no long-range field, and it sets where the ions near the interface end up, and so the interface's dipole. Melting eight pairs again in r²SCAN moved their mean barriers by up to 0.7 eV, and the standard errors leave that out.", "A stack has a gap if r²SCAN gives it over 0.3 eV at its one k-point. The others are averaged in, and the mean is unsound if they are the majority.", "By our own rule, a cell is partly crystallised if its cations' strongest Bragg peak is over half a perfect crystal's. Glassy ones have 0.15 to 0.4 of it, and some lie between.", "The hybrid's gaps of these glasses can miss those of real films by about 2 eV either way. Silica's is 9.9 eV against a measured 8.9 (Afanas'ev and Stesmans, 2000)."], "this_stack": {"electron_barrier_ev": 3.133, "hole_barrier_ev": 3.784, "r2scan_gap_at_one_k_point_ev": 2.005}, "mean_of_all_stacks": {"electron_barrier_ev": 3.029, "hole_barrier_ev": 3.888, "percent_with_a_gap": 100.0}, "partly_crystallised": false, "strongest_bragg_peak_of_the_cations": 0.158, "mean_atom_of_the_channel_faces": {"bonds_to_insulator_anions": 1.812, "bonds_to_insulator_cations": 0.0, "bonds_along_the_face": 0.0, "share_with_under_four_bonds": 0.188}, "largest_force_left_ev_angstrom": 0.036, "quench_ps": 13.8, "structure_from_learned_potential": {"lattice_angstrom": [[11.771, 0.0, 0.0], [0.0, 11.771, 0.0], [0.0, 0.0, 35.057]], "sites_fractional": [["Al", 0.9702, 0.9937, 0.4246], ["In", 0.2483, 0.246, 0.4157], ["Al", 0.054, 0.517, 0.4198], ["In", 0.2372, 0.7493, 0.4095], ["Al", 0.5005, 0.9822, 0.4175], ["In", 0.7656, 0.2892, 0.4156], ["Al", 0.5047, 0.5121, 0.4267], ["In", 0.7728, 0.7674, 0.4167], ["As", 0.1318, 0.3836, 0.3727], ["As", 0.393, 0.1237, 0.3782], ["As", 0.1053, 0.8915, 0.3776], ["As", 0.401, 0.6338, 0.3792], ["As", 0.6051, 0.3867, 0.3788], ["As", 0.896, 0.1458, 0.3803], ["As", 0.6186, 0.8705, 0.3749], ["As", 0.8996, 0.6191, 0.3811], ["Al", 0.0078, 0.2592, 0.335], ["In", 0.2519, 0.0029, 0.3358], ["Al", 0.0006, 0.7516, 0.3366], ["In", 0.265, 0.5127, 0.3346], ["Al", 0.5018, 0.2522, 0.3356], ["In", 0.7586, 0.0082, 0.3395], ["Al", 0.5047, 0.7539, 0.3344], ["In", 0.7551, 0.5059, 0.3372], ["As", 0.1142, 0.125, 0.2938], ["As", 0.3858, 0.375, 0.2938], ["As", 0.1142, 0.625, 0.2938], ["As", 0.3858, 0.875, 0.2938], ["As", 0.6142, 0.125, 0.2938], ["As", 0.8858, 0.375, 0.2938], ["As", 0.6142, 0.625, 0.2938], ["As", 0.8858, 0.875, 0.2938], ["Al", 0.0, 0.0, 0.2518], ["In", 0.25, 0.25, 0.2518], ["Al", 0.0, 0.5, 0.2518], ["In", 0.25, 0.75, 0.2518], ["Al", 0.5, 0.0, 0.2518], ["In", 0.75, 0.25, 0.2518], ["Al", 0.5, 0.5, 0.2518], ["In", 0.75, 0.75, 0.2518], ["As", 0.1142, 0.375, 0.2099], ["As", 0.3858, 0.125, 0.2099], ["As", 0.1142, 0.875, 0.2099], ["As", 0.3858, 0.625, 0.2099], ["As", 0.6142, 0.375, 0.2099], ["As", 0.8858, 0.125, 0.2099], ["As", 0.6142, 0.875, 0.2099], ["As", 0.8858, 0.625, 0.2099], ["Al", 0.0, 0.25, 0.1679], ["In", 0.25, 0.0, 0.1679], ["Al", 0.0, 0.75, 0.1679], ["In", 0.25, 0.5, 0.1679], ["Al", 0.5, 0.25, 0.1679], ["In", 0.75, 0.0, 0.1679], ["Al", 0.5, 0.75, 0.1679], ["In", 0.75, 0.5, 0.1679], ["As", 0.1142, 0.125, 0.1259], ["As", 0.3858, 0.375, 0.1259], ["As", 0.1142, 0.625, 0.1259], ["As", 0.3858, 0.875, 0.1259], ["As", 0.6142, 0.125, 0.1259], ["As", 0.8858, 0.375, 0.1259], ["As", 0.6142, 0.625, 0.1259], ["As", 0.8858, 0.875, 0.1259], ["Al", 0.0038, 0.9933, 0.0843], ["In", 0.2519, 0.2476, 0.0829], ["Al", 0.0057, 0.4972, 0.085], ["In", 0.2569, 0.7422, 0.0845], ["Al", 0.5004, 0.0001, 0.0843], ["In", 0.7543, 0.2453, 0.0854], ["Al", 0.5029, 0.498, 0.084], ["In", 0.7519, 0.7477, 0.0811], ["As", 0.1127, 0.371, 0.0414], ["As", 0.3929, 0.1269, 0.0396], ["As", 0.1134, 0.8582, 0.0415], ["As", 0.3954, 0.6251, 0.0405], ["As", 0.6152, 0.368, 0.0457], ["As", 0.8919, 0.1195, 0.0451], ["As", 0.6069, 0.8756, 0.0408], ["As", 0.8985, 0.6189, 0.0422], ["Al", 0.98, 0.2539, 0.9999], ["In", 0.281, 0.9598, 0.0106], ["Al", 0.0211, 0.7173, 0.9951], ["In", 0.2453, 0.5049, 0.003], ["Al", 0.5262, 0.2444, 0.9973], ["In", 0.7237, 0.0314, 0.0066], ["Al", 0.4819, 0.7713, 0.9949], ["In", 0.7818, 0.4613, 0.0081], ["O", 0.7965, 0.0631, 0.7279], ["Si", 0.9418, 0.6611, 0.6151], ["O", 0.1701, 0.7119, 0.5439], ["O", 0.1127, 0.9177, 0.7156], ["Si", 0.0649, 0.9907, 0.6795], ["Si", 0.8713, 0.9273, 0.8646], ["O", 0.1784, 0.3042, 0.7964], ["O", 0.2072, 0.5084, 0.6863], ["Ba", 0.985, 0.175, 0.8311], ["O", 0.7335, 0.7351, 0.4712], ["O", 0.7423, 0.5735, 0.5221], ["O", 0.1017, 0.6062, 0.9703], ["O", 0.729, 0.6416, 0.9092], ["O", 0.5356, 0.487, 0.9176], ["Si", 0.0495, 0.766, 0.5478], ["O", 0.5308, 0.3226, 0.5649], ["O", 0.746, 0.8664, 0.7651], ["Si", 0.7993, 0.5372, 0.7673], ["O", 0.5694, 0.3109, 0.8733], ["O", 0.5393, 0.3173, 0.4898], ["O", 0.1538, 0.7962, 0.896], ["O", 0.5954, 0.9181, 0.5101], ["Si", 0.392, 0.3636, 0.5681], ["Si", 0.8247, 0.5468, 0.9001], ["Si", 0.3105, 0.0035, 0.6462], ["O", 0.8386, 0.6621, 0.7817], ["Si", 0.4655, 0.8297, 0.6171], ["O", 0.0378, 0.4256, 0.459], ["Si", 0.363, 0.2419, 0.6378], ["O", 0.606, 0.5223, 0.8465], ["O", 0.75, 0.7819, 0.966], ["Si", 0.8863, 0.8155, 0.6759], ["O", 0.848, 0.8506, 0.9022], ["O", 0.226, 0.9982, 0.8864], ["O", 0.1014, 0.5663, 0.8931], ["O", 0.6802, 0.566, 0.9777], ["Si", 0.3375, 0.5125, 0.7023], ["O", 0.9112, 0.4498, 0.5263], ["O", 0.2515, 0.6133, 0.6232], ["O", 0.2448, 0.5109, 0.7854], ["O", 0.3202, 0.2482, 0.4771], ["O", 0.5184, 0.235, 0.7142], ["O", 0.7707, 0.8702, 0.6907], ["Si", 0.7694, 0.7741, 0.7978], ["O", 0.3634, 0.843, 0.978], ["Si", 0.1118, 0.9772, 0.5013], ["O", 0.9291, 0.2554, 0.4942], ["O", 0.577, 0.0596, 0.4516], ["O", 0.5488, 0.8789, 0.6499], ["O", 0.6007, 0.0929, 0.6637], ["O", 0.8133, 0.0488, 0.8631], ["O", 0.064, 0.4616, 0.8274], ["O", 0.6282, 0.1556, 0.9794], ["Si", 0.5338, 0.9829, 0.6802], ["O", 0.4617, 0.5842, 0.797], ["O", 0.7481, 0.4296, 0.8949], ["Ba", 0.3311, 0.7148, 0.9127], ["O", 0.5157, 0.857, 0.5754], ["O", 0.842, 0.8371, 0.8303], ["O", 0.1788, 0.0887, 0.5189], ["O", 0.6959, 0.3072, 0.6677], ["Si", 0.2939, 0.2314, 0.8001], ["O", 0.8659, 0.5795, 0.5864], ["O", 0.3328, 0.238, 0.549], ["O", 0.9729, 0.9088, 0.6575], ["O", 0.3453, 0.1148, 0.6215], ["O", 0.0232, 0.0097, 0.4693], ["O", 0.3942, 0.2967, 0.824], ["Si", 0.1633, 0.7592, 0.8038], ["Si", 0.4331, 0.2836, 0.8682], ["O", 0.3388, 0.2008, 0.758], ["O", 0.1216, 0.7448, 0.7605], ["Si", 0.159, 0.6071, 0.6577], ["O", 0.8502, 0.4986, 0.7251], ["O", 0.2949, 0.7156, 0.8026], ["O", 0.1567, 0.7204, 0.6839], ["O", 0.3931, 0.4335, 0.4476], ["Si", 0.0563, 0.5239, 0.9345], ["Si", 0.4088, 0.3569, 0.4851], ["O", 0.1467, 0.6209, 0.4359], ["O", 0.5751, 0.6974, 0.5251], ["O", 0.1406, 0.3079, 0.5132], ["Si", 0.8347, 0.3537, 0.5034], ["O", 0.0779, 0.6799, 0.8284], ["Si", 0.8484, 0.8636, 0.9478], ["Si", 0.0507, 0.2973, 0.4766], ["Si", 0.9205, 0.3925, 0.7457], ["O", 0.3531, 0.6186, 0.7322], ["O", 0.9632, 0.2733, 0.8989], ["O", 0.8535, 0.916, 0.4185], ["O", 0.5975, 0.1353, 0.525], ["O", 0.3939, 0.1583, 0.8832], ["O", 0.048, 0.8977, 0.5326], ["O", 0.4257, 0.4975, 0.588], ["O", 0.592, 0.9564, 0.7211], ["Ba", 0.1894, 0.5517, 0.5052], ["O", 0.663, 0.5311, 0.7729], ["O", 0.9981, 0.7628, 0.591], ["O", 0.7787, 0.3861, 0.4631], ["Si", 0.5899, 0.2278, 0.6735], ["Si", 0.1348, 0.4318, 0.789], ["O", 0.9986, 0.1026, 0.6933], ["O", 0.8657, 0.3293, 0.9831], ["O", 0.3337, 0.5176, 0.9512], ["Si", 0.7288, 0.9434, 0.7274], ["Si", 0.6146, 0.4414, 0.8828], ["O", 0.176, 0.0143, 0.6536], ["O", 0.9657, 0.8156, 0.9651], ["O", 0.0624, 0.1955, 0.9636], ["Si", 0.6746, 0.6746, 0.9513], ["O", 0.1037, 0.2105, 0.4464], ["O", 0.3959, 0.8938, 0.4393], ["Si", 0.5486, 0.0405, 0.4961], ["O", 0.2479, 0.1313, 0.8285], ["Si", 0.0744, 0.2672, 0.9241], ["O", 0.3413, 0.8888, 0.6223], ["Si", 0.6011, 0.2714, 0.5286], ["Si", 0.0342, 0.5735, 0.8524], ["Si", 0.2606, 0.1249, 0.8753], ["O", 0.1774, 0.2143, 0.8968], ["O", 0.3167, 0.3361, 0.6084], ["O", 0.3958, 0.0031, 0.6836], ["O", 0.8988, 0.5749, 0.8622], ["O", 0.9539, 0.7577, 0.7116], ["Si", 0.5216, 0.8203, 0.5315], ["O", 0.2156, 0.9053, 0.4812], ["Si", 0.5939, 0.5929, 0.8071], ["Si", 0.0878, 0.7835, 0.7183], ["O", 0.8585, 0.4238, 0.7876], ["Ba", 0.657, 0.4492, 0.621], ["O", 0.4615, 0.6924, 0.6198], ["O", 0.5854, 0.5685, 0.4626], ["O", 0.3669, 0.3742, 0.895], ["Ba", 0.771, 0.1897, 0.9191], ["O", 0.4081, 0.0306, 0.4987], ["O", 0.7325, 0.3127, 0.5328], ["O", 0.5439, 0.7224, 0.9524], ["Si", 0.1357, 0.902, 0.8696], ["O", 0.9175, 0.5334, 0.9346], ["O", 0.1077, 0.3978, 0.9406], ["O", 0.0542, 0.4263, 0.7517], ["O", 0.4968, 0.2762, 0.6418], ["O", 0.1692, 0.8806, 0.8243], ["Si", 0.3846, 0.5791, 0.6223], ["O", 0.3963, 0.8131, 0.5114], ["O", 0.4504, 0.3264, 0.965], ["O", 0.9561, 0.6764, 0.5251], ["Si", 0.9214, 0.1274, 0.7318], ["Si", 0.6588, 0.6436, 0.4926], ["O", 0.8998, 0.2672, 0.7307], ["O", 0.3715, 0.4023, 0.7271], ["Si", 0.2413, 0.2108, 0.5168], ["O", 0.8177, 0.9936, 0.9582], ["O", 0.3708, 0.4262, 0.5238], ["O", 0.0097, 0.9585, 0.8659], ["O", 0.6471, 0.7196, 0.8126], ["Si", 0.3401, 0.6077, 0.7782], ["O", 0.0362, 0.5854, 0.6379], ["Si", 0.386, 0.2661, 0.7202], ["O", 0.4187, 0.5252, 0.6646], ["O", 0.982, 0.0917, 0.7696], ["Si", 0.8696, 0.5766, 0.5389], ["Si", 0.4206, 0.4244, 0.9349], ["O", 0.3121, 0.243, 0.6814], ["Si", 0.3518, 0.912, 0.4831], ["O", 0.8544, 0.7163, 0.6454]]}, "structure_after_r2scan": {"lattice_angstrom": [[11.771, 0.0, 0.0], [0.0, 11.771, 0.0], [0.0, 0.0, 35.057]], "sites_fractional": [["Al", 0.9651, 0.9892, 0.4214], ["In", 0.2382, 0.2439, 0.4143], ["Al", 0.0459, 0.5155, 0.4193], ["In", 0.2322, 0.7458, 0.4096], ["Al", 0.4899, 0.9805, 0.4166], ["In", 0.759, 0.2863, 0.4153], ["Al", 0.4968, 0.5077, 0.426], ["In", 0.7634, 0.7664, 0.4161], ["As", 0.1269, 0.3846, 0.3722], ["As", 0.3877, 0.1253, 0.3781], ["As", 0.1038, 0.8876, 0.3767], ["As", 0.3964, 0.633, 0.3794], ["As", 0.5999, 0.384, 0.3785], ["As", 0.892, 0.1472, 0.38], ["As", 0.6108, 0.8704, 0.3748], ["As", 0.8934, 0.6186, 0.3815], ["Al", 0.0059, 0.258, 0.3346], ["In", 0.2506, 0.0007, 0.3356], ["Al", 0.9974, 0.7492, 0.3365], ["In", 0.2636, 0.5113, 0.3344], ["Al", 0.4995, 0.2505, 0.3351], ["In", 0.7575, 0.0046, 0.3407], ["Al", 0.5011, 0.7515, 0.334], ["In", 0.7522, 0.5028, 0.3373], ["As", 0.1142, 0.125, 0.2938], ["As", 0.3858, 0.375, 0.2938], ["As", 0.1142, 0.625, 0.2938], ["As", 0.3858, 0.875, 0.2938], ["As", 0.6142, 0.125, 0.2938], ["As", 0.8858, 0.375, 0.2938], ["As", 0.6142, 0.625, 0.2938], ["As", 0.8858, 0.875, 0.2938], ["Al", 0.0, 0.0, 0.2518], ["In", 0.25, 0.25, 0.2518], ["Al", 0.0, 0.5, 0.2518], ["In", 0.25, 0.75, 0.2518], ["Al", 0.5, 0.0, 0.2518], ["In", 0.75, 0.25, 0.2518], ["Al", 0.5, 0.5, 0.2518], ["In", 0.75, 0.75, 0.2518], ["As", 0.1142, 0.375, 0.2099], ["As", 0.3858, 0.125, 0.2099], ["As", 0.1142, 0.875, 0.2099], ["As", 0.3858, 0.625, 0.2099], ["As", 0.6142, 0.375, 0.2099], ["As", 0.8858, 0.125, 0.2099], ["As", 0.6142, 0.875, 0.2099], ["As", 0.8858, 0.625, 0.2099], ["Al", 0.0, 0.25, 0.1679], ["In", 0.25, 0.0, 0.1679], ["Al", 0.0, 0.75, 0.1679], ["In", 0.25, 0.5, 0.1679], ["Al", 0.5, 0.25, 0.1679], ["In", 0.75, 0.0, 0.1679], ["Al", 0.5, 0.75, 0.1679], ["In", 0.75, 0.5, 0.1679], ["As", 0.1142, 0.125, 0.1259], ["As", 0.3858, 0.375, 0.1259], ["As", 0.1142, 0.625, 0.1259], ["As", 0.3858, 0.875, 0.1259], ["As", 0.6142, 0.125, 0.1259], ["As", 0.8858, 0.375, 0.1259], ["As", 0.6142, 0.625, 0.1259], ["As", 0.8858, 0.875, 0.1259], ["Al", 0.0028, 0.9928, 0.0839], ["In", 0.2507, 0.2486, 0.0831], ["Al", 0.0041, 0.498, 0.0844], ["In", 0.2542, 0.7448, 0.0841], ["Al", 0.4985, 0.0007, 0.0841], ["In", 0.7534, 0.2459, 0.0854], ["Al", 0.5012, 0.4989, 0.0838], ["In", 0.751, 0.7482, 0.0817], ["As", 0.1086, 0.3684, 0.0406], ["As", 0.39, 0.1281, 0.0392], ["As", 0.1084, 0.8567, 0.0401], ["As", 0.3904, 0.6245, 0.04], ["As", 0.6118, 0.3668, 0.0455], ["As", 0.8885, 0.1179, 0.0446], ["As", 0.6034, 0.8727, 0.0412], ["As", 0.8939, 0.6189, 0.0416], ["Al", 0.9746, 0.2516, 0.9992], ["In", 0.2742, 0.9635, 0.0095], ["Al", 0.0143, 0.7156, 0.9936], ["In", 0.2386, 0.5049, 0.0023], ["Al", 0.5218, 0.2451, 0.9968], ["In", 0.7181, 0.0302, 0.0071], ["Al", 0.4761, 0.7707, 0.9953], ["In", 0.7776, 0.4597, 0.0075], ["O", 0.7684, 0.0644, 0.7247], ["Si", 0.9251, 0.6595, 0.614], ["O", 0.1644, 0.7085, 0.5442], ["O", 0.0866, 0.9159, 0.7148], ["Si", 0.0402, 0.9916, 0.6791], ["Si", 0.856, 0.9224, 0.8648], ["O", 0.1611, 0.2984, 0.7928], ["O", 0.1847, 0.5057, 0.6874], ["Ba", 0.9736, 0.1673, 0.8319], ["O", 0.7166, 0.741, 0.4706], ["O", 0.7361, 0.5734, 0.5192], ["O", 0.0903, 0.6018, 0.9685], ["O", 0.716, 0.6379, 0.9079], ["O", 0.5197, 0.4883, 0.9131], ["Si", 0.0425, 0.7602, 0.5473], ["O", 0.5164, 0.3158, 0.5637], ["O", 0.7246, 0.8715, 0.7649], ["Si", 0.7777, 0.5422, 0.7642], ["O", 0.5529, 0.3084, 0.8703], ["O", 0.5272, 0.3099, 0.4888], ["O", 0.147, 0.7864, 0.8921], ["O", 0.5807, 0.911, 0.5124], ["Si", 0.3767, 0.355, 0.5667], ["Si", 0.8103, 0.5415, 0.899], ["Si", 0.2858, 0.9979, 0.6456], ["O", 0.8169, 0.6663, 0.7793], ["Si", 0.4357, 0.8205, 0.6164], ["O", 0.0275, 0.4224, 0.4582], ["Si", 0.3431, 0.2343, 0.6361], ["O", 0.5984, 0.5171, 0.8425], ["O", 0.7465, 0.7702, 0.9666], ["Si", 0.8644, 0.8147, 0.6739], ["O", 0.8323, 0.8447, 0.9019], ["O", 0.2126, 0.9912, 0.8833], ["O", 0.086, 0.5602, 0.8911], ["O", 0.6711, 0.5542, 0.975], ["Si", 0.3165, 0.5051, 0.7021], ["O", 0.899, 0.4429, 0.5269], ["O", 0.2289, 0.5996, 0.6226], ["O", 0.2243, 0.5068, 0.7838], ["O", 0.3088, 0.2424, 0.4759], ["O", 0.5, 0.2301, 0.7119], ["O", 0.749, 0.866, 0.6902], ["Si", 0.7481, 0.7763, 0.7969], ["O", 0.3587, 0.8437, 0.978], ["Si", 0.099, 0.9702, 0.4995], ["O", 0.9176, 0.2512, 0.4929], ["O", 0.5667, 0.0501, 0.4524], ["O", 0.5218, 0.8716, 0.6482], ["O", 0.5774, 0.0838, 0.6617], ["O", 0.8013, 0.0454, 0.8634], ["O", 0.046, 0.4529, 0.8261], ["O", 0.6223, 0.1534, 0.9795], ["Si", 0.5093, 0.9754, 0.6786], ["O", 0.4412, 0.5812, 0.7976], ["O", 0.7328, 0.4248, 0.8932], ["Ba", 0.3277, 0.7176, 0.9138], ["O", 0.4808, 0.8455, 0.5741], ["O", 0.8216, 0.8357, 0.8298], ["O", 0.1652, 0.0829, 0.5166], ["O", 0.6777, 0.2957, 0.6647], ["Si", 0.2768, 0.2271, 0.7983], ["O", 0.8522, 0.5775, 0.5849], ["O", 0.3196, 0.2298, 0.5476], ["O", 0.9484, 0.9114, 0.6564], ["O", 0.3238, 0.1066, 0.6202], ["O", 0.0093, 0.9995, 0.4674], ["O", 0.374, 0.2948, 0.8228], ["Si", 0.1417, 0.7536, 0.8014], ["Si", 0.4164, 0.2798, 0.8668], ["O", 0.3239, 0.1926, 0.7567], ["O", 0.0991, 0.7393, 0.7581], ["Si", 0.1383, 0.6022, 0.6576], ["O", 0.8319, 0.5028, 0.7227], ["O", 0.2739, 0.7128, 0.7999], ["O", 0.1391, 0.7195, 0.6821], ["O", 0.3843, 0.4286, 0.4465], ["Si", 0.0439, 0.5194, 0.933], ["Si", 0.3972, 0.351, 0.4838], ["O", 0.1398, 0.618, 0.4358], ["O", 0.5642, 0.6902, 0.5255], ["O", 0.1287, 0.3028, 0.5119], ["Si", 0.823, 0.3486, 0.503], ["O", 0.0584, 0.6717, 0.8258], ["Si", 0.8388, 0.8573, 0.9477], ["Si", 0.0392, 0.2935, 0.4752], ["Si", 0.897, 0.3941, 0.744], ["O", 0.338, 0.6116, 0.7313], ["O", 0.9515, 0.2684, 0.8981], ["O", 0.8494, 0.9124, 0.411], ["O", 0.584, 0.1282, 0.5251], ["O", 0.3798, 0.1522, 0.8805], ["O", 0.0377, 0.8908, 0.5314], ["O", 0.4089, 0.4885, 0.5876], ["O", 0.5681, 0.9496, 0.7194], ["Ba", 0.1789, 0.547, 0.5049], ["O", 0.6405, 0.5381, 0.7682], ["O", 0.9891, 0.7572, 0.5904], ["O", 0.7676, 0.384, 0.463], ["Si", 0.5702, 0.2192, 0.6711], ["Si", 0.1153, 0.426, 0.7872], ["O", 0.9742, 0.1035, 0.693], ["O", 0.8595, 0.3257, 0.9824], ["O", 0.3248, 0.5158, 0.9501], ["Si", 0.7052, 0.9423, 0.726], ["Si", 0.6006, 0.438, 0.8796], ["O", 0.1521, 0.0149, 0.6537], ["O", 0.96, 0.8136, 0.9632], ["O", 0.0543, 0.1912, 0.9625], ["Si", 0.6662, 0.6676, 0.951], ["O", 0.0929, 0.2065, 0.4452], ["O", 0.3819, 0.8926, 0.4367], ["Si", 0.5357, 0.0318, 0.4966], ["O", 0.2309, 0.1268, 0.8265], ["Si", 0.0632, 0.263, 0.9231], ["O", 0.3122, 0.8804, 0.6227], ["Si", 0.5881, 0.2644, 0.5277], ["Si", 0.0175, 0.5662, 0.8509], ["Si", 0.2462, 0.1187, 0.8732], ["O", 0.1641, 0.2077, 0.8952], ["O", 0.2973, 0.328, 0.6063], ["O", 0.3719, 0.9972, 0.6828], ["O", 0.8823, 0.569, 0.8606], ["O", 0.9339, 0.7531, 0.7083], ["Si", 0.5036, 0.8105, 0.5306], ["O", 0.2032, 0.8985, 0.4795], ["Si", 0.5753, 0.5923, 0.8048], ["Si", 0.0668, 0.7806, 0.7162], ["O", 0.8335, 0.4283, 0.7851], ["Ba", 0.6433, 0.4361, 0.6165], ["O", 0.4351, 0.6841, 0.6208], ["O", 0.5757, 0.5664, 0.462], ["O", 0.3519, 0.3669, 0.895], ["Ba", 0.7602, 0.1863, 0.9198], ["O", 0.3948, 0.0218, 0.4984], ["O", 0.7193, 0.3068, 0.5319], ["O", 0.5375, 0.7194, 0.953], ["Si", 0.1219, 0.894, 0.8674], ["O", 0.9045, 0.5272, 0.9331], ["O", 0.0965, 0.3936, 0.9389], ["O", 0.0316, 0.4219, 0.7507], ["O", 0.477, 0.2671, 0.6394], ["O", 0.1454, 0.8761, 0.8211], ["Si", 0.363, 0.5678, 0.622], ["O", 0.3851, 0.801, 0.5065], ["O", 0.449, 0.3274, 0.9635], ["O", 0.9521, 0.6679, 0.5245], ["Si", 0.8916, 0.1318, 0.7299], ["Si", 0.6479, 0.6435, 0.4915], ["O", 0.8712, 0.2714, 0.7273], ["O", 0.3495, 0.3942, 0.7267], ["Si", 0.2283, 0.2047, 0.515], ["O", 0.8061, 0.9866, 0.9581], ["O", 0.358, 0.4187, 0.5226], ["O", 0.9949, 0.9496, 0.8659], ["O", 0.6257, 0.7201, 0.8111], ["Si", 0.3209, 0.6031, 0.7772], ["O", 0.0135, 0.5825, 0.639], ["Si", 0.3676, 0.2593, 0.7187], ["O", 0.3956, 0.5128, 0.6639], ["O", 0.9472, 0.0992, 0.7688], ["Si", 0.8607, 0.572, 0.5376], ["Si", 0.4108, 0.4224, 0.9333], ["O", 0.2936, 0.2368, 0.6798], ["Si", 0.3393, 0.9056, 0.4808], ["O", 0.8339, 0.7194, 0.642]]}, "definitions": "The barrier for holes is the channel's valence edge less the insulator's, and that for electrons is the insulator's conduction edge less the channel's. By our own rule, the glass's valence edge passes over one filled level for every 20 anions, which in oxides usually puts it 0.2 to 0.7 eV under the highest, and with nitrogen can put it further. Its conduction edge passes over up to as many empty levels that are spread over fewer than ten atoms.", "run_times": ["r²SCAN and HSE06 on the channel's crystal in our DFT code (8 atoms): 322 s on 16 vCPUs (Intel Xeon).", "melt, quench and vibrations of the glass with PET-MAD, 6 runs (113 atoms): 2,093 to 2,197 s each on 4 vCPUs (AMD EPYC).", "r²SCAN relaxation of the glass in our DFT code, 6 runs (113 atoms): 228 to 357 s each on 16 vCPUs (AMD EPYC, Intel Xeon).", "levels of the glass in our DFT code, once with HSE06 and twice with dielectric-dependent PBE0, 6 runs (113 atoms): 229 to 503 s each on 16 vCPUs (AMD EPYC, Intel Xeon).", "melt and quench of the insulator on the channel with PET-MAD, 10 runs (254 atoms): 744 to 1,403 s each on 16 vCPUs (AMD EPYC, Intel Xeon).", "r²SCAN relaxation of the stack in our DFT code, 10 runs (254 atoms): 277 to 635 s each on 16 vCPUs (AMD EPYC, Intel Xeon)."]}